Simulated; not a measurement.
{"film": "amorphous Al₃O₃N", "guest": "Cr", "charge": "+2", "method": "Plane-wave PAW DFT in our DFT code, at Γ, in fixed periodic cells with one added atom of the guest. Many starts were proposed by a learned potential, and r²SCAN found every structure here, with a cutoff of 330 eV, coarse grids and a held total spin. Energies are single points at those structures, with a free spin and the program's search for lower electronic states, in r²SCAN, r²SCAN+rVV10 and PBEsol at 570 eV, and in HSE06 and DD-PBE0 at 510 eV. (The cutoffs are smooth, and the program's warnings quote their upper ends, 10% higher.) Another method may prefer another site, spin or path than r²SCAN's. DD-PBE0 is PBE0 with 1/ε∞ of exact exchange, here 0.31. A full shell with a wide gap was tested for a magnetic state only in r²SCAN. There is no spin–orbit coupling, and no thermal or zero-point term. A cell's highest filled and lowest empty Kohn–Sham levels are given where they lie at the guest, shifted for its images, which can put them outside the gap.", "cells": "The film is modelled by 6 periodic cells, with no surface, which were chosen from 12 for a low energy and a wide gap. First the learned potential PET-MAD-S 1.6 quenched them from the melt at a median rate of about 60 K/ps, with springs to keep hot anions from pairing. r²SCAN, in an earlier build of our DFT code, then aged each by keeping whichever of over 100 local disturbances lowered it, and r²SCAN+rVV10 relaxed it to zero stress. This record uses 2 of them.", "check_against_measurements": "This film and charge haven't been checked. In the method's main check, which it missed, singly charged ions' barriers in SiO₂ and As₂Se₃ were about a quarter too low. Six looser comparisons were from 56% too low to 31% too high, and four disputed or doubtful measurements were missed by factors of 2 to 9.", "known_errors": "Cells' barriers scatter by a median 21% of their mean. A missed chain leaves a barrier too high, and a missed site too low. Searched twice as hard from another seed, 11 barriers under 2.8 eV moved by a mean of 7% (37% at worst). Higher ones are usually too high: 11 moved by a mean of 12% (39% at worst), mostly downwards. The RPA, at r²SCAN's structures, differed from 113 full shells' barriers by a mean of 4%, and VASP's r²SCAN from 14 barriers by 1%. In cells four times as large, 9 barriers at charge +1 moved by a mean of 1.4%, and 3 other saddles weren't found again. Real films have rarer and deeper traps, and other defects, than a few small cells do.", "film_alone": {"atoms_in_a_cell": {"Al": 48, "N": 16, "O": 48}, "density_g_per_cm3": 3.19, "r²SCAN_permittivity_at_Γ_as_a_median_of_three_cells": {"static": 8.93, "optical": 3.19}, "gap_at_Γ_eV": {"r²SCAN": 3.8, "r²SCAN+rVV10": 3.74, "PBEsol": 3.14, "HSE06": 4.7, "DD-PBE0": 5.99}}, "definitions": "A cell's barrier is the highest top on the lowest chain of hops found that takes the guest from its lowest site to a site at least 10 Å away, and counts from the lowest site. The search, in r²SCAN, pulled the guest from the low sites in many directions, ran elastic bands between some of them, converged the saddles that mattered, and relaxed to both sides of each. The other methods were run only at the first site and r²SCAN's one or two highest tops, so they can miss their own highest. It's that atom's own barrier, with no field and no other defect. The charge is the whole cell's, and the barrier has no correction for its images. The film's strain energy is that of its atoms as they stand, with the guest taken away, over the untouched film. Its lasting change compares the last site with the first, each emptied and relaxed. Two of the film's atoms count as bonded up to 0.33 Å over their covalent radii's sum, unless both are Si, Ge, B or P and they share two or more N, O or C neighbours. A bond is listed as broken or made only if their distance also changes by over 0.5 Å, and a metal's contacts with metals, Si or Ge aren't listed.", "this_charge's_mean_energy_over_the_stablest_at_mid-gap_eV": {"r²SCAN": 0.0, "HSE06": 0.0}, "mean_barrier_eV": {"r²SCAN": 2.42, "r²SCAN+rVV10": 2.44, "PBEsol": 2.45, "HSE06": 2.38, "DD-PBE0": 2.35}, "methods_spread_percent_of_r²SCAN's": 4, "methods_agree_on_the_cells'_order": true, "rates": {"about": "log₁₀ of the rate a second of such a move, from each method's mean barrier, with an assumed prefactor of 10¹³ a second, no field, and the film and the charge unchanged. An error of 0.2 eV is 1.5 powers of ten at 400 °C.", "100 °C": {"r²SCAN": -19.7, "r²SCAN+rVV10": -20.0, "PBEsol": -20.1, "HSE06": -19.1, "DD-PBE0": -18.7, "r²SCAN's_slowest_and_fastest_cells": [-23.2, -16.3]}, "400 °C": {"r²SCAN": -5.1, "r²SCAN+rVV10": -5.3, "PBEsol": -5.3, "HSE06": -4.8, "DD-PBE0": -4.6, "r²SCAN's_slowest_and_fastest_cells": [-7.0, -3.3]}}, "by_cell": {"cell 1": {"search": "169 pulls and 10 bands met 71 sites and 12 converged saddles, in 5,854 force calls, of which the last 3,846 gained little or nothing.", "barrier_eV": {"r²SCAN": 2.17, "r²SCAN+rVV10": 2.19, "PBEsol": 2.31, "HSE06": 2.15, "DD-PBE0": 2.12}, "r²SCAN": {"lowest_site": {"film's_bonds_changed": "none", "neighbours_Å": "O 2.00, N 2.16, O 2.20, O 2.21, N 2.41", "guest's_Bader_charge_e": 1.38, "cell's_moment_μB": 4.0, "guest's_Hirshfeld_moment_μB": 3.54, "highest_filled_level": {"over_the_film's_valence_edge_eV": -0.03, "share_on_the_guest": 0.71}, "lowest_empty_level": {"over_the_film's_valence_edge_eV": 1.92, "share_on_the_guest": 0.73}, "film's_strain_energy_eV": 1.96, "atoms_within_3.6_Å_of_the_guest_xyz": "O 0.23 -1.84 -0.73; N -0.97 0.66 -1.81; O -0.68 -0.30 2.07; O 0.21 2.20 0.08; N 2.00 0.42 1.27; Al 0.56 1.86 -1.85; Al 1.93 2.13 0.47; Al 2.90 0.01 -0.37; Al -2.29 1.62 -0.80; O -2.13 1.83 0.96; Al 0.76 0.58 2.89; N 2.32 1.53 -1.26; Al -0.87 -0.98 -2.90; Al -2.30 0.54 2.16; Al -1.27 -2.85 -0.75; Al 1.52 -2.27 -1.90; Al -0.80 2.97 1.37; Al -0.95 -2.16 2.42; N -2.03 -2.68 0.92; O 2.94 -1.48 -1.30"}, "highest_top": {"distance_from_the_lowest_site_Å": 3.7, "film's_bonds_changed_since_then": "none", "neighbours_Å": "O 1.99, O 2.15, O 2.23, O 2.44, O 2.62", "guest's_Bader_charge_e": 1.42, "cell's_moment_μB": 4.0, "guest's_Hirshfeld_moment_μB": 3.66, "lowest_empty_level": {"over_the_film's_valence_edge_eV": 0.65, "share_on_the_guest": 0.73}, "film's_strain_energy_eV": 2.49, "atoms_within_3.6_Å_of_the_guest_xyz": "O 0.49 -1.00 1.65; O 0.31 0.99 -1.89; O -0.83 -2.04 -0.37; O -1.79 -0.10 1.64; Al -1.19 -1.76 1.40; O -2.18 0.46 -1.38; Al 0.24 2.60 -1.08; Al -1.09 0.25 -2.70; O 0.92 1.45 2.41; Al -0.49 0.35 2.91; N -0.55 2.94 0.60; O 1.92 -0.99 -2.18; Al 2.16 0.93 -2.04; O 1.99 2.34 -0.81; Al 0.49 -3.25 -0.26; Al 2.50 -1.64 1.66"}, "hops": [{"top_eV": 2.17, "neighbours_at_the_top_Å": "O 1.99, O 2.15, O 2.23, O 2.44, O 2.62", "next_site_eV": 1.89, "neighbours_there_Å": "O 1.96, O 2.06, O 2.13, O 2.58", "guest_moves_Å": 4.1, "film's_largest_move_Å": 0.8, "lesser_sites_passed": 1}, {"top_eV": 2.14, "neighbours_at_the_top_Å": "O 1.91, O 2.26, O 2.31, O 2.58", "next_site_eV": 1.54, "neighbours_there_Å": "O 2.00, N 2.04, O 2.17, O 2.33, O 2.49", "guest_moves_Å": 1.1, "film's_largest_move_Å": 0.5}, {"top_eV": 2.16, "neighbours_at_the_top_Å": "O 1.97, N 2.04, O 2.16, O 2.43, Al 2.50, O 2.61", "next_site_eV": 1.52, "neighbours_there_Å": "O 1.90, O 2.05, O 2.08, N 2.26, O 2.33", "guest_moves_Å": 2.4, "film's_largest_move_Å": 0.9, "lesser_sites_passed": 1}, {"top_eV": 1.74, "neighbours_at_the_top_Å": "O 1.93, O 2.00, O 2.08, O 2.34, N 2.48, O 2.50", "next_site_eV": 1.26, "neighbours_there_Å": "O 1.93, O 1.94, O 2.02, O 2.08, Al 3.08, Al 3.13", "guest_moves_Å": 1.2, "film's_largest_move_Å": 0.3}, {"top_eV": 1.91, "neighbours_at_the_top_Å": "O 1.91, O 1.93, O 1.98, Al 2.89", "next_site_eV": 1.1, "neighbours_there_Å": "O 1.98, O 2.01, O 2.05, O 2.08, O 2.44", "guest_moves_Å": 1.1, "film's_largest_move_Å": 1.1}, {"top_eV": 1.29, "top_is": "the highest point of a pull or a band, as no saddle converged", "neighbours_at_the_top_Å": "O 2.01, O 2.19, O 2.19, O 2.25, O 2.51, O 2.58", "next_site_eV": 0.72, "neighbours_there_Å": "O 2.02, O 2.03, O 2.08, O 2.15, O 2.44", "guest_moves_Å": 1.6, "film's_largest_move_Å": 0.7}], "film's_bonds_changed_at_the_end": "none", "lasting_change_in_the_film_eV": 0.0}}, "cell 2": {"search": "6 paths that a learned potential proposed, 558 pulls and 19 bands met 151 sites and 46 converged saddles, in 15,005 force calls, of which the last 3,974 gained little or nothing.", "barrier_eV": {"r²SCAN": 2.68, "r²SCAN+rVV10": 2.69, "PBEsol": 2.59, "HSE06": 2.6, "DD-PBE0": 2.57}, "r²SCAN": {"lowest_site": {"film's_bonds_changed": {"broken": {"Al–O": 1}, "made": {"Al–O": 2}}, "neighbours_Å": "O 2.04, O 2.09, O 2.11, N 2.15", "guest's_Bader_charge_e": 1.36, "cell's_moment_μB": 4.0, "guest's_Hirshfeld_moment_μB": 3.55, "highest_filled_level": {"over_the_film's_valence_edge_eV": 0.2, "share_on_the_guest": 0.76}, "lowest_empty_level": {"over_the_film's_valence_edge_eV": 2.58, "share_on_the_guest": 0.71}, "film's_strain_energy_eV": 2.27, "atoms_within_3.6_Å_of_the_guest_xyz": "O 0.33 -1.13 1.67; O -1.85 -0.90 0.37; O 1.64 1.32 0.14; N 0.50 0.69 -1.98; O -0.77 1.80 1.86; Al 1.71 -0.73 -2.01; Al -0.94 1.88 -1.77; Al -1.39 -1.15 2.12; N 1.61 -2.23 -0.82; Al 1.80 -1.95 1.13; Al 0.66 2.58 1.12; N -0.67 3.05 -0.38; O -2.37 0.81 -1.93; Al 2.11 1.80 -1.59; Al 2.89 0.91 1.37; O 1.69 1.61 2.46; Al -2.47 -2.37 -0.48; Al -1.97 2.70 0.95"}, "highest_top": {"distance_from_the_lowest_site_Å": 6.9, "film's_bonds_changed_since_then": {"broken": {"Al–O": 7}, "made": {"Al–O": 7}}, "neighbours_Å": "O 1.93, O 1.94, O 2.10, O 2.24, Al 2.47", "guest's_Bader_charge_e": 1.42, "cell's_moment_μB": 4.0, "guest's_Hirshfeld_moment_μB": 3.54, "highest_filled_level": {"over_the_film's_valence_edge_eV": 1.01, "share_on_the_guest": 0.75}, "lowest_empty_level": {"over_the_film's_valence_edge_eV": 2.71, "share_on_the_guest": 0.71}, "film's_strain_energy_eV": 5.38, "atoms_within_3.6_Å_of_the_guest_xyz": "O 1.78 0.24 0.69; O -0.86 1.54 -0.80; O -1.64 -1.31 -0.03; O 0.55 -1.91 -1.04; Al -0.27 -2.41 0.47; O 0.38 -1.65 2.08; Al 2.72 0.44 -0.75; Al -0.71 2.80 0.39; O -1.90 -0.20 2.47; O -0.52 2.29 2.09; Al -3.05 -1.02 -1.16; Al -0.98 2.27 -2.40; Al -0.15 -2.28 -2.72; O 0.45 1.60 -3.17; O 3.12 -1.15 -1.37"}, "hops": [{"top_eV": 2.31, "neighbours_at_the_top_Å": "O 1.91, O 1.97, O 1.98, O 2.09, N 2.38, Al 2.45", "next_site_eV": 0.91, "neighbours_there_Å": "O 1.96, O 2.02, O 2.03, N 2.17, O 2.61", "guest_moves_Å": 3.6, "film's_largest_move_Å": 0.7, "lesser_sites_passed": 1}, {"top_eV": 1.48, "neighbours_at_the_top_Å": "O 1.94, O 1.98, O 2.07, O 2.36, N 2.45", "next_site_eV": 0.5, "neighbours_there_Å": "O 1.92, O 2.02, O 2.03, O 2.06, O 2.49", "guest_moves_Å": 2.9, "film's_largest_move_Å": 0.8, "lesser_sites_passed": 7}, {"top_eV": 2.68, "neighbours_at_the_top_Å": "O 1.93, O 1.94, O 2.10, O 2.24, Al 2.47", "next_site_eV": 1.53, "neighbours_there_Å": "O 1.92, O 2.02, O 2.03, O 2.04, O 2.45, O 2.59", "guest_moves_Å": 3.3, "film's_largest_move_Å": 1.1, "lesser_sites_passed": 6}, {"top_eV": 2.26, "neighbours_at_the_top_Å": "O 1.97, O 2.02, O 2.02, O 2.04, O 2.26", "next_site_eV": 1.84, "neighbours_there_Å": "O 1.92, O 2.03, O 2.06, O 2.07, O 2.29, Al 2.69", "guest_moves_Å": 0.5, "film's_largest_move_Å": 1.0}, {"top_eV": 2.33, "neighbours_at_the_top_Å": "O 1.92, O 1.93, O 2.04, O 2.29, O 2.48", "next_site_eV": 0.28, "neighbours_there_Å": "O 2.00, N 2.00, O 2.14, O 2.18, O 2.25", "guest_moves_Å": 2.2, "film's_largest_move_Å": 1.1, "lesser_sites_passed": 2}, {"top_eV": 0.69, "neighbours_at_the_top_Å": "O 1.98, N 2.00, O 2.20, O 2.30", "next_site_eV": 0.63, "neighbours_there_Å": "O 1.99, N 2.01, O 2.14, O 2.27", "guest_moves_Å": 1.4, "film's_largest_move_Å": 0.7, "lesser_sites_passed": 1}], "film's_bonds_changed_at_the_end": {"broken": {"Al–O": 2, "Al–N": 1}, "made": {"Al–O": 3}}, "lasting_change_in_the_film_eV": -0.06}}}, "run_times": ["further relaxations at one charge, in r²SCAN at the searches' cutoff, in our DFT code, 2 runs (113 atoms): 97 to 102 s each on one H100.", "a stretch of the search for hops, in r²SCAN at the searches' cutoff, in our DFT code, 3 runs (113 atoms): 599 to 2,111 s each on one H100.", "single points in r²SCAN, with the search for lower states, in our DFT code, 7 runs (112 to 113 atoms): 33 to 528 s each on 8 vCPUs (AMD EPYC 9755).", "single points in r²SCAN, then r²SCAN+rVV10, then PBEsol, with the search for lower states, in our DFT code, 5 runs (113 atoms): 150 to 247 s each on 8 vCPUs (AMD EPYC 9755).", "single points in HSE06, then DD-PBE0, with the search for lower states, in our DFT code, 5 runs (113 atoms): 27 to 45 s each on one H100.", "relaxations of the film with the guest taken out, in r²SCAN at the searches' cutoff, in our DFT code, 2 runs (112 atoms): 120 to 172 s each on 4 vCPUs (AMD EPYC 9755).", "searches for saddles and their ends with a learned potential, and not DFT, 2 runs (113 atoms): 428 to 507 s each on one shared H100.", "saddles from proposed paths, in r²SCAN at the searches' cutoff, in our DFT code (113 atoms): 158 s on one H100.", "bands that could complete a lower chain, in r²SCAN at the searches' cutoff, in our DFT code (113 atoms): 60 s on one H100."]}